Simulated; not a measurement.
{"formula": "Cs4LiCa3Br12", "space_group": "Im-3m", "property": "Bader charges", "method": {"name": "r²SCAN+rVV10, with Bader's analysis of the density", "program": "our DFT code", "known_error": "In our tests on over 100 crystals, our DFT code's and VASP's mean charges of an element differed by 0.01 e in the median, and by about 0.3 e at most, in perchlorates, where our DFT code's match a calculation with all the electrons."}, "notes": ["A Bader charge is not an oxidation state: in a salt it's usually smaller, and in an alloy it also counts how the atoms share the space.", "Our own script averages the atoms' charges, and gives any maximum of the density on a bond between two like atoms of a non-metal or metalloid to those atoms.", "Electrons between the atoms, as in an electride, count as an atom's unless the density has a maximum there.", "The remaining notes are on the crystal's structure and ground state.", "Without a U, r²SCAN+rVV10 can turn an insulating oxide or halide with moments into a metal.", "r²SCAN+rVV10 can give a metal moments that are too large, or that the real one lacks, and can choose the wrong order."], "caution": "The crystal's structure or ground state is in some doubt; see the notes after the results.", "values": {"mean_charges_e": {"Cs": 0.87, "Li": 0.91, "Ca": 1.54, "Br": -0.75}, "mean_basin_volumes_Å3": {"Cs": 40.6, "Li": 3.9, "Ca": 13.0, "Br": 41.1}}, "structure": {"cell": {"a": 11.177}, "sites": [["Cs", "8c", 0.25, 0.25, 0.25], ["Li", "2a", 0, 0, 0], ["Ca", "6b", 0, 0.5, 0.5], ["Br", "12d", 0.25, 0, 0.5], ["Br", "12e", 0.2443, 0, 0]], "relaxed_in": "r²SCAN+rVV10", "starting_structure": "a calculated one from the Alexandria database"}, "ground_state": {"method": "r²SCAN+rVV10", "program": "our DFT code", "energy_above_hull_meV_per_atom": 48, "magnetic_order": "ferromagnetic", "kind_of_order_is_decided_in_this_method": false}, "notes_on_the_results": {"notes": ["The remaining notes are on the crystal's structure and ground state.", "The magnetic order is undecided, since the lowest states are too close to rank with confidence.", "The ground state's Fermi level lies less than 0.1 eV below a gap of about 5.2 eV, with 1 hole between them for every 20 atoms. A functional without exact exchange, or a high symmetry, can spread out a carrier that the real crystal traps."]}, "run_times": {"this_property": ["Our DFT code, r²SCAN+rVV10 single point with Bader charges (20 atoms, 5×5×5 k-mesh, spin-polarised): 42 s on 16 vCPUs (Intel Xeon)."]}}